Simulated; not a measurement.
{"formula": "WCrRuPt", "space_group": "Pmmm", "property": "electric field gradients and quadrupole couplings", "method": {"name": "r²SCAN", "program": "dft", "known_error": "These runs use the DFT code's usual PAW data, as the ground state did."}, "notes": ["The gradients are for atoms at rest. Vzz is the tensor's principal value of largest size. A coupling is the size of eQVzz/h, for the isotope's tabulated quadrupole moment Q (Stone, IAEA, INDC(NDS)-0833, 2021).", "Spin–orbit coupling is left out, which can move the gradients at and beside W and Pt. In our tests it moved some heavy elements' by next to nothing, and Bi's in Bi₂Se₃ by over half.", "We haven't compared a gradient at W and Pt with measurement, so the known error doesn't cover it.", "The gradients are those of the magnetic state, whose order, uneven filling of the orbitals or slight distortion can give a site a gradient or an asymmetry that the structure's symmetry forbids. Where it makes a site's atoms differ, the largest is given. An NQR line leaves out the hyperfine field of that order, which would split it.", "The remaining notes are on the crystal's structure and ground state.", "r²SCAN puts the magnetic metals Cr, Fe and Co too low in energy beside many of their compounds, so one that has been made can seem unstable, most of all where that element is among its competing phases.", "r²SCAN can give a metal moments that are too large, or that the real one lacks, and can choose the wrong order."], "caution": "Some of these results are doubtful; see the notes after them.", "structure": {"cell": {"a": 3.771, "b": 3.799, "c": 3.959}, "sites": [["W", "1a", 0, 0, 0], ["Cr", "1d", 0.5, 0, 0.5], ["Ru", "1f", 0.5, 0.5, 0], ["Pt", "1g", 0, 0.5, 0.5]], "relaxed_in": "r²SCAN", "starting_structure": "a calculated one from the Alexandria database"}, "values": {"sites": {"W": {"Vzz_1e21_V_per_m2": -2.78, "asymmetry": 0.62}, "Cr": {"Vzz_1e21_V_per_m2": -0.91, "asymmetry": 0.04, "isotope": "53Cr", "quadrupole_coupling_size_MHz": 3.29, "highest_NQR_line_MHz": 1.65}, "Ru": {"Vzz_1e21_V_per_m2": 1.76, "asymmetry": 0.41, "isotope": "101Ru", "quadrupole_coupling_size_MHz": 19.6, "highest_NQR_line_MHz": 5.71}, "Pt": {"Vzz_1e21_V_per_m2": -7.51, "asymmetry": 0.19, "Vzz_axis": "along c"}}}, "ground_state": {"method": "r²SCAN", "program": "dft", "energy_above_hull_meV_per_atom": 146, "magnetic_order": "antiferromagnetic"}, "notes_on_the_results": {"notes": ["By Löwdin's projections in the DFT code, Pt's d orbitals hold 8.79 electrons, and dxy + dx²−y² − (dxz + dyz)/2 − dz² is +0.03, with z along the axis of Vzz. These counts move charge from anions to cations, so they compare only between sites with like neighbours, and to about 0.03 electron. A positive imbalance makes Vzz more positive, but uneven p orbitals, which aren't counted, often outweigh it.", "The gradient at Pt is what is left of large parts that cancel.", "At W, Cr and Ru, a coarser mesh of k-points may change the gradient by up to a quarter, or by 0.04 × 10²¹ V/m² where it is small."]}, "run_times": {"this_property": ["r²SCAN single point with electric field gradients (8 atoms, 15×15×15 k-mesh, spin-polarised): 60 s on 16 vCPUs (Intel Xeon).", "r²SCAN single point with electric field gradients on a coarser k-mesh as a check (8 atoms, 12×12×12 k-mesh, spin-polarised): 45 s on 16 vCPUs (Intel Xeon).", "r²SCAN single point (8 atoms, 2,025 k-points, spin-polarised): 37 s on 16 vCPUs (AMD EPYC).", "Together these used 38 vCPU-minutes."]}}